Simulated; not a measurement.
{"material": "amorphous SiO₂/largely crystalline HfO₂ with an oxide layer of 75% Ga and 25% Tl", "family": "dipole layers between amorphous silica and largely crystalline hafnia", "design": {"dopant": "Tl", "codopant": "Ga", "share": 75}, "added_cations_1e14_per_cm2": {"Ga": 5.44, "Tl": 1.81}, "method": "Learned potentials made this structure. NEP89 quenched the two films, and PET-MAD relaxed them, and then, with every mass set to 25 u, melted the middle of the stack at 5000 K, held it at 3200 K for 4.5 ps, cooled it to 1400 K in 9 ps and then to 100 K, and relaxed it. r²SCAN at 500 eV (PAW, Γ point, dipole correction) then relaxed it for up to 12 steps, towards 0.12 eV/Å. Atoms tagged 0 stayed where the potentials put them, and those tagged 2 moved as one body. The undoped stacks' and crystalline oxides' values were calculated beforehand in the DFT code, with the same PAW files. A threshold shift is the vacuum step of a blank, which is the same stack with a layer of HfO₂, less this stack's.", "check_against_measurements": "This method missed its check: for six elements, differences between mean shifts were 0.32 V off, where 0.25 was allowed and predicting no change gives 0.44. That supports a large change's direction, and not its size. The other quantities are unchecked. No measured shift was compared for Ga. No measured shift was compared for Tl.", "limits": "There is no silicon channel, gate metal or fixed charge, and the layer was put at the interface by hand. The potentials have no explicit long-range electrostatics. PET-MAD's energies favour large dipoles more than r²SCAN's do, so it probably exaggerates differences between layers. The slab's free faces can set its gap. The melt's height is fixed by an assumed volume for each oxide, which the added thickness mostly repeats.", "note": "This is one small glass. Its step scatters from glass to glass by 0.6 to 1.2 V, depending on the layer, so only the mean of many is a prediction. A state's shares are as the DFT code divides it among the atoms, and another division would give other shares.", "zero_of_the_shifts": "The blank only adds HfO₂ to HfO₂, which should shift nothing, yet its vacuum step lies 0.26 ± 0.05 V from that of the stack with no layer, for an unknown cause. So the zero of these shifts is unsure by about that much, and those from the blank were mostly more negative than the measured ones.", "threshold_shift_of_all_cells_V": {"mean": -0.435, "standard_error": 0.077, "cells": 125, "mean_from_the_stack_with_no_layer": -0.174}, "r2SCAN": {"vacuum_step_hafnia_less_silica_eV": -1.052, "slab_gap_eV": 3.98, "highest_filled_state_shares": {"O": 0.76, "Si": 0.01, "Hf": 0.01, "Ga": 0.03, "Tl": 0.2}, "lowest_empty_state_shares": {"O": 0.55, "Si": 0.02, "Hf": 0.13, "Ga": 0.27, "Tl": 0.02}, "threshold_shift_V": -0.789, "largest_force_left_eV_per_angstrom": 0.635, "dopants": {"Ga": {"effective_coordination_number": 3.71, "oxygen_bond_angstrom": 1.842, "share_of_its_oxygens_on_Si": 0.42, "share_of_its_oxygens_on_Hf": 0.58}, "Tl": {"effective_coordination_number": 4.14, "oxygen_bond_angstrom": 2.775, "share_of_its_oxygens_on_Si": 0.7, "share_of_its_oxygens_on_Hf": 0.4}}, "Si_O_Si_bridges": 42, "oxygens_on_one_Si": 12, "O_O_bonds": 0}, "structure_from_the_learned_potentials": {"cell_angstrom": [10.5, 10.5, 29.0], "elements": "O Si O Si O O Si Si O Si O Si O O O O Si O O O O Si Si O O O Si O O O O O Si O O O O Si O O O O Si O O Si Si Si O O O Si O O Si O O O O O O Si Si O O O O O Si Si Si Si O Hf O O Hf O O O Hf Hf O O O Hf O Hf O Hf O O Hf O O O O Hf O O O O O Hf Hf O O Hf Hf O O Hf Hf O Hf O O Hf O O O O O O O O Hf O Hf O Hf O O O O O O Hf O O O Hf Hf Hf O O Ga O O O O O Tl Tl Ga Ga Ga Ga O O Ga O", "tags": "001110000111110001010111100110010101011101101011111100110110000000000011112222222112121111212222121111112121222222222121111222211122121211112111111111111111111111", "positions_angstrom": [[10.264, 2.8, 5.472], [2.263, 7.018, 7.016], [3.912, 6.438, 10.879], [6.214, 9.392, 12.383], [1.368, 5.994, 10.943], [3.798, 2.827, 8.261], [10.419, 5.594, 7.512], [8.931, 3.667, 5.981], [3.517, 6.931, 6.013], [5.111, 5.346, 10.942], [4.408, 1.139, 10.148], [3.764, 2.612, 9.879], [7.689, 3.845, 10.973], [3.766, 0.828, 14.94], [2.628, 7.058, 8.597], [5.298, 7.05, 7.837], [6.586, 6.3, 8.429], [6.889, 1.538, 9.911], [7.691, 7.498, 8.494], [8.62, 6.385, 10.621], [1.378, 5.684, 6.833], [9.589, 1.609, 13.151], [2.573, 1.697, 14.293], [9.344, 2.257, 9.898], [0.809, 0.234, 10.947], [4.754, 1.205, 6.32], [3.985, 2.627, 6.657], [6.125, 9.621, 10.759], [0.311, 2.372, 12.337], [5.816, 10.239, 8.291], [1.142, 0.468, 6.102], [1.209, 1.478, 15.118], [9.658, 3.0, 8.542], [2.565, 1.154, 12.727], [2.437, 2.69, 6.108], [3.467, 4.667, 16.233], [10.167, 6.987, 8.288], [7.873, 5.302, 11.658], [4.504, 3.842, 10.697], [8.278, 1.532, 12.16], [7.506, 3.908, 5.194], [1.992, 8.471, 10.565], [5.794, 0.358, 9.788], [3.308, 9.922, 7.412], [10.476, 7.728, 13.002], [5.055, 7.336, 6.25], [0.809, 9.431, 10.01], [9.055, 7.407, 9.42], [6.169, 5.637, 9.782], [9.013, 5.217, 12.801], [9.791, 8.712, 10.131], [2.17, 4.454, 15.28], [1.452, 8.335, 6.508], [1.031, 9.946, 8.509], [2.483, 6.943, 10.23], [2.246, 2.492, 10.464], [5.306, 8.948, 6.026], [0.77, 4.122, 16.176], [6.263, 5.544, 12.157], [5.923, 6.235, 5.384], [10.247, 4.506, 8.694], [1.723, 9.815, 7.087], [6.281, 4.722, 5.956], [6.855, 5.044, 7.445], [4.933, 3.802, 6.028], [8.547, 2.899, 7.364], [9.44, 5.187, 6.291], [0.447, 2.175, 7.957], [0.943, 2.064, 6.387], [4.836, 10.209, 6.985], [1.495, 1.563, 11.56], [7.997, 2.289, 10.779], [2.441, 0.406, 18.01], [0.258, 8.976, 18.487], [0.556, 6.395, 23.742], [0.551, 8.836, 23.804], [9.305, 2.448, 23.381], [2.302, 6.444, 21.783], [4.051, 6.393, 23.74], [2.303, 1.196, 21.799], [2.302, 7.69, 23.372], [3.986, 4.161, 18.242], [10.233, 2.058, 17.49], [9.302, 9.169, 21.99], [2.721, 3.301, 14.236], [5.804, 2.448, 23.381], [4.012, 0.115, 20.085], [5.768, 1.455, 19.599], [5.71, 0.267, 13.112], [2.283, 6.785, 19.719], [5.799, 6.448, 21.783], [9.126, 2.462, 14.397], [0.555, 5.031, 22.265], [2.302, 3.914, 21.984], [7.553, 8.836, 23.805], [0.553, 3.593, 23.8], [7.52, 0.14, 20.251], [9.302, 7.692, 23.374], [7.703, 2.47, 19.416], [0.76, 9.574, 16.487], [9.598, 7.512, 17.961], [5.767, 5.433, 18.032], [4.097, 2.653, 19.925], [0.715, 4.049, 18.436], [4.053, 10.283, 22.281], [0.549, 0.007, 20.049], [9.305, 6.444, 21.786], [0.412, 5.931, 12.701], [7.554, 10.284, 22.284], [5.804, 3.919, 21.986], [7.554, 1.151, 23.758], [2.303, 2.446, 23.382], [0.553, 10.283, 22.282], [9.306, 3.914, 21.982], [7.556, 5.03, 22.263], [0.556, 1.149, 23.758], [4.051, 8.835, 23.802], [9.316, 6.444, 19.604], [4.054, 1.149, 23.757], [5.618, 2.829, 17.993], [4.055, 5.331, 20.085], [4.316, 7.86, 19.49], [0.526, 2.58, 19.886], [5.804, 9.173, 21.994], [7.556, 3.593, 23.796], [5.803, 1.2, 21.799], [5.802, 7.691, 23.372], [1.641, 5.595, 14.23], [9.394, 1.304, 19.639], [2.217, 5.449, 18.278], [4.052, 5.03, 22.265], [2.302, 9.169, 21.991], [7.5, 5.283, 20.104], [9.304, 1.195, 21.801], [0.443, 7.732, 20.098], [7.551, 6.396, 23.736], [7.65, 8.75, 12.721], [2.396, 1.556, 19.722], [0.576, 5.272, 20.146], [5.864, 10.297, 18.234], [4.052, 3.592, 23.798], [7.337, 4.056, 18.188], [3.907, 9.416, 18.254], [5.811, 6.55, 19.714], [5.048, 8.409, 12.954], [3.891, 8.772, 16.368], [9.649, 3.124, 15.965], [2.168, 8.29, 18.37], [2.382, 2.89, 18.106], [7.406, 7.783, 19.401], [9.07, 10.249, 18.282], [9.318, 4.793, 18.345], [6.139, 2.354, 14.714], [5.167, 6.692, 14.843], [1.083, 0.923, 16.808], [4.074, 9.912, 13.669], [2.247, 8.99, 15.599], [9.368, 9.075, 12.876], [7.983, 3.682, 16.414], [9.976, 0.094, 13.495], [7.46, 9.485, 18.793], [2.505, 8.984, 13.868]]}, "structure_after_r2SCAN": {"cell_angstrom": [10.5, 10.5, 29.0], "elements": "O Si O Si O O Si Si O Si O Si O O O O Si O O O O Si Si O O O Si O O O O O Si O O O O Si O O O O Si O O Si Si Si O O O Si O O Si O O O O O O Si Si O O O O O Si Si Si Si O Hf O O Hf O O O Hf Hf O O O Hf O Hf O Hf O O Hf O O O O Hf O O O O O Hf Hf O O Hf Hf O O Hf Hf O Hf O O Hf O O O O O O O O Hf O Hf O Hf O O O O O O Hf O O O Hf Hf Hf O O Ga O O O O O Tl Tl Ga Ga Ga Ga O O Ga O", "tags": "001110000111110001010111100110010101011101101011111100110110000000000011112222222112121111212222121111112121222222222121111222211122121211112111111111111111111111", "positions_angstrom": [[10.264, 2.8, 5.472], [2.263, 7.018, 7.016], [3.871, 6.451, 10.878], [6.116, 9.486, 12.396], [1.309, 6.06, 10.974], [3.798, 2.827, 8.261], [10.419, 5.594, 7.512], [8.931, 3.667, 5.981], [3.517, 6.931, 6.013], [5.069, 5.36, 10.931], [4.358, 1.137, 10.138], [3.722, 2.614, 9.876], [7.687, 3.887, 10.949], [3.906, 1.207, 14.839], [2.628, 7.058, 8.597], [5.298, 7.05, 7.837], [6.586, 6.3, 8.429], [6.838, 1.571, 9.91], [7.691, 7.498, 8.494], [8.618, 6.406, 10.628], [1.378, 5.684, 6.833], [9.494, 1.716, 13.17], [2.509, 1.806, 14.356], [9.311, 2.252, 9.888], [0.778, 0.257, 10.97], [4.754, 1.205, 6.32], [3.985, 2.627, 6.657], [6.055, 9.64, 10.763], [0.203, 2.431, 12.304], [5.816, 10.239, 8.291], [1.142, 0.468, 6.102], [1.387, 1.088, 15.305], [9.658, 3.0, 8.542], [2.46, 1.298, 12.784], [2.437, 2.69, 6.108], [2.955, 4.697, 16.387], [10.167, 6.987, 8.288], [7.81, 5.344, 11.653], [4.462, 3.848, 10.693], [8.206, 1.589, 12.165], [7.506, 3.908, 5.194], [1.98, 8.503, 10.558], [5.756, 0.375, 9.785], [3.308, 9.922, 7.412], [10.372, 7.862, 12.961], [5.055, 7.336, 6.25], [0.788, 9.459, 10.016], [9.056, 7.424, 9.414], [6.135, 5.641, 9.772], [8.906, 5.285, 12.839], [9.776, 8.74, 10.096], [1.684, 4.549, 15.414], [1.452, 8.335, 6.508], [1.031, 9.946, 8.509], [2.445, 6.969, 10.233], [2.198, 2.502, 10.456], [5.306, 8.948, 6.026], [0.261, 4.256, 16.241], [6.21, 5.564, 12.138], [5.923, 6.235, 5.384], [10.247, 4.506, 8.694], [1.723, 9.815, 7.087], [6.281, 4.722, 5.956], [6.855, 5.044, 7.445], [4.933, 3.802, 6.028], [8.547, 2.899, 7.364], [9.44, 5.187, 6.291], [0.447, 2.175, 7.957], [0.943, 2.064, 6.387], [4.836, 10.209, 6.985], [1.415, 1.618, 11.574], [7.958, 2.323, 10.759], [1.802, 0.471, 18.197], [-0.296, 9.073, 18.539], [-0.043, 6.489, 23.861], [-0.048, 8.93, 23.922], [8.706, 2.542, 23.5], [1.702, 6.538, 21.902], [3.452, 6.487, 23.859], [1.704, 1.29, 21.918], [1.702, 7.784, 23.491], [3.425, 4.212, 18.386], [9.711, 2.196, 17.475], [8.703, 9.263, 22.109], [2.155, 3.367, 14.37], [5.205, 2.542, 23.5], [3.411, 0.207, 20.217], [5.191, 1.531, 19.719], [5.667, 0.41, 13.056], [1.701, 6.863, 19.826], [5.2, 6.542, 21.902], [9.083, 2.596, 14.411], [-0.044, 5.125, 22.384], [1.703, 4.008, 22.103], [6.954, 8.93, 23.924], [-0.046, 3.687, 23.919], [6.936, 0.219, 20.371], [8.703, 7.786, 23.493], [7.145, 2.561, 19.507], [0.206, 9.709, 16.548], [9.003, 7.626, 18.047], [5.2, 5.488, 18.148], [3.505, 2.731, 20.041], [0.135, 4.145, 18.535], [3.454, 10.377, 22.4], [-0.047, 0.087, 20.18], [8.706, 6.538, 21.905], [0.265, 6.048, 12.696], [6.955, 10.378, 22.403], [5.205, 4.013, 22.105], [6.955, 1.245, 23.877], [1.704, 2.54, 23.5], [-0.046, 10.377, 22.401], [8.707, 4.008, 22.101], [6.957, 5.124, 22.382], [-0.043, 1.243, 23.877], [3.452, 8.929, 23.921], [8.729, 6.543, 19.684], [3.455, 1.243, 23.876], [5.053, 2.892, 18.133], [3.476, 5.406, 20.21], [3.745, 7.919, 19.582], [-0.094, 2.663, 19.962], [5.205, 9.267, 22.113], [6.957, 3.687, 23.915], [5.204, 1.294, 21.918], [5.203, 7.785, 23.491], [1.34, 5.737, 14.335], [8.798, 1.368, 19.795], [1.648, 5.52, 18.398], [3.453, 5.124, 22.384], [1.703, 9.263, 22.11], [6.927, 5.352, 20.2], [8.705, 1.289, 21.919], [-0.155, 7.822, 20.17], [6.952, 6.49, 23.855], [7.559, 8.856, 12.739], [1.788, 1.652, 19.865], [-0.027, 5.351, 20.246], [5.277, 10.372, 18.4], [3.453, 3.686, 23.916], [6.762, 4.115, 18.248], [3.292, 9.513, 18.406], [5.233, 6.616, 19.83], [4.921, 8.577, 13.012], [3.311, 9.188, 16.472], [9.104, 3.316, 16.036], [1.604, 8.348, 18.474], [1.792, 2.959, 18.214], [6.816, 7.867, 19.5], [8.496, 10.358, 18.398], [8.736, 4.892, 18.375], [5.947, 2.766, 14.186], [4.063, 7.037, 14.876], [0.548, 1.057, 16.934], [4.032, 10.124, 13.736], [1.755, 9.523, 15.53], [9.255, 9.204, 12.964], [7.393, 3.689, 16.433], [9.893, 0.216, 13.584], [6.889, 9.572, 18.896], [2.433, 9.224, 13.922]]}, "run_times": ["melt and quench of 2 cells with the learned potential PET-MAD, 64 runs (162 atoms): 3,101 to 7,456 s each on 4 vCPUs (AMD EPYC, Intel Xeon).", "r²SCAN relaxation, 126 runs (162 atoms): 112 to 1,014 s each on 16 vCPUs (AMD EPYC, Intel Xeon).", "HSE06 single point, 4 runs (162 atoms): 435 to 557 s each on 16 vCPUs (AMD EPYC)."]}